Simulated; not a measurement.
{"material": "amorphous SiO₂/largely crystalline HfO₂ with an oxide layer of Al, at 3.6×10¹⁴ cations/cm²", "family": "thinner and thicker dipole layers between amorphous silica and largely crystalline hafnia", "design": {"dopant": "Al", "codopant": null, "share": 50, "cations": 4}, "added_cations_1e14_per_cm2": {"Al": 3.63}, "method": "Learned potentials made this structure. NEP89 quenched the two films, and PET-MAD relaxed them, and then, with every mass set to 25 u, melted the middle of the stack at 5000 K, held it at 3200 K for 4.5 ps, cooled it to 1400 K in 9 ps and then to 100 K, and relaxed it. r²SCAN at 500 eV (PAW, Γ point, dipole correction) then relaxed it for up to 12 steps, towards 0.12 eV/Å. Atoms tagged 0 stayed where the potentials put them, and those tagged 2 moved as one body. The undoped stacks' and crystalline oxides' values were calculated beforehand in the DFT code, with the same PAW files. A threshold shift is the vacuum step of a blank, which is the same stack with a layer of HfO₂, less this stack's. The blank's layer has as many cations as this one. What HSE06 adds to the blank is taken from a blank with eight. No cell was tested for whether bonds still join the silica to the hafnia.", "check_against_measurements": "At this dose the method failed its check. With La, Al and Y, mean shifts from the blank were 0.165 V off, where predicting no shift gives 0.166, though the three came out in the measured order. From the stack with no layer, which wasn't the check's zero, they were 0.05 V off. The measured values were interpolated or scaled from other doses, and the other elements and quantities are unchecked at this one. Measured with Al alone, in other stacks: +40 mV for each 10¹⁴/cm² (Suarez-Segovia et al., IEEE Electron Device Letters), and +0.12 V for 0.56 nm of its oxide (Zheng et al., IEEE Transactions on Electron Devices, 2022).", "limits": "There is no silicon channel, gate metal or fixed charge, and the layer was put at the interface by hand. The potentials have no explicit long-range electrostatics. PET-MAD's energies favour large dipoles more than r²SCAN's do, so it probably exaggerates differences between layers. The slab's free faces can set its gap. The melt's height is fixed by an assumed volume for each oxide, which the added thickness mostly repeats.", "note": "This is one small glass. Its step scatters from glass to glass by 0.6 to 1.2 V, depending on the layer, so only the mean of many is a prediction. A state's shares are as the DFT code divides it among the atoms, and another division would give other shares.", "zero_of_the_shifts": "The blank only adds HfO₂ to HfO₂, which should shift nothing, yet its vacuum step lies 0.21 ± 0.05 V from that of the stack with no layer, for an unknown cause. So the zero of these shifts is unsure by about that much, and those from the blank were mostly more negative than the measured ones.", "threshold_shift_of_all_cells_V": {"mean": 0.254, "standard_error": 0.081, "cells": 128, "mean_from_the_stack_with_no_layer": 0.468}, "r2SCAN": {"vacuum_step_hafnia_less_silica_eV": -0.78, "slab_gap_eV": 4.522, "highest_filled_state_shares": {"O": 0.95, "Si": 0.0, "Hf": 0.05, "Al": 0.0}, "lowest_empty_state_shares": {"O": 0.41, "Si": 0.0, "Hf": 0.59, "Al": 0.0}, "threshold_shift_V": 0.267, "largest_force_left_eV_per_angstrom": 0.099, "dopants": {"Al": {"effective_coordination_number": 3.81, "oxygen_bond_angstrom": 1.761, "share_of_its_oxygens_on_Si": 0.87, "share_of_its_oxygens_on_Hf": 0.33}}, "Si_O_Si_bridges": 39, "oxygens_on_one_Si": 17, "O_O_bonds": 0}, "structure_from_the_learned_potentials": {"cell_angstrom": [10.5, 10.5, 28.0], "elements": "O O O Si O O Si O O Si Si Si O O Si Si O Si O Si O Si Si Si O O Si O Si O O O Si Si O O Si O O Si O O Si O O O O O O O O O O Si O Si Si O O Si O O O O O O O O Si O O O O Hf Hf O O O O O O O O Hf Hf O O Hf O O O Hf O O O O Hf Hf O O O O Hf O Hf O O O Hf O Hf Hf O O O O O Hf Hf Hf O O O Hf Hf O O Hf O Hf O O O Hf O Hf O O O O Hf O Hf O Al Al O Al O O O O O Al", "tags": "0110111100111100010000100000110111010111101111010000110011100111100010102121122122212112121111111122221112222122121112211221221112222211211222111111111111", "positions_angstrom": [[9.99, 1.163, 5.584], [6.917, 1.079, 11.219], [3.169, 9.49, 13.006], [6.334, 0.602, 7.374], [9.85, 8.035, 9.558], [1.031, 6.959, 12.196], [6.144, 3.844, 14.339], [4.025, 7.656, 11.092], [8.33, 4.993, 8.076], [7.31, 4.896, 9.34], [10.46, 1.383, 9.304], [3.693, 7.892, 9.572], [7.687, 9.04, 10.674], [0.155, 2.516, 10.423], [10.016, 8.405, 7.964], [2.273, 7.023, 7.194], [2.165, 5.665, 6.296], [10.221, 7.475, 12.927], [5.89, 4.426, 8.66], [10.462, 2.546, 6.373], [2.137, 4.033, 8.365], [7.879, 7.685, 6.15], [0.277, 2.39, 13.307], [8.198, 4.75, 6.46], [9.816, 9.944, 7.464], [5.176, 10.099, 6.822], [4.969, 8.501, 7.044], [7.59, 0.715, 6.355], [6.38, 1.399, 12.745], [7.404, 6.444, 9.942], [8.616, 7.689, 7.588], [5.623, 9.413, 15.506], [9.914, 3.886, 10.843], [8.476, 7.634, 10.443], [2.608, 6.528, 8.719], [8.301, 4.031, 10.426], [9.007, 10.452, 6.138], [1.739, 5.172, 14.312], [2.634, 5.049, 11.044], [7.678, 0.089, 10.195], [9.717, 1.226, 12.985], [3.49, 7.952, 6.599], [4.028, 8.182, 12.696], [8.974, 7.162, 11.908], [9.16, 0.605, 9.829], [6.984, 0.18, 13.65], [8.546, 9.016, 5.387], [4.71, 4.481, 13.988], [6.987, 0.029, 8.739], [0.841, 7.789, 7.243], [8.214, 6.169, 5.617], [1.482, 3.083, 6.012], [5.575, 8.471, 13.018], [6.488, 9.217, 14.147], [6.249, 7.796, 6.306], [5.566, 3.624, 7.261], [1.866, 5.029, 9.648], [9.838, 6.477, 14.237], [1.277, 0.533, 9.012], [2.477, 4.132, 6.78], [10.492, 2.224, 7.956], [2.552, 8.952, 9.315], [0.935, 9.873, 11.244], [3.282, 0.569, 10.759], [3.509, 6.807, 13.441], [5.664, 2.043, 7.574], [4.088, 3.887, 6.633], [4.992, 8.235, 8.632], [2.049, 10.253, 10.177], [6.736, 4.058, 6.213], [0.268, 5.037, 9.987], [9.41, 3.754, 6.03], [3.614, 0.455, 20.599], [8.939, 0.349, 18.457], [2.201, 5.712, 21.084], [2.594, 2.341, 18.83], [1.933, 9.3, 19.009], [8.822, 2.213, 22.564], [8.824, 9.209, 22.565], [2.593, 5.701, 18.968], [1.086, 0.462, 20.799], [6.337, 3.963, 20.799], [0.764, 9.213, 22.611], [6.655, 5.412, 17.193], [10.118, 0.461, 22.191], [10.365, 3.791, 12.452], [2.8, 3.855, 16.523], [2.202, 9.212, 21.085], [5.887, 2.868, 15.6], [8.823, 5.713, 22.566], [10.199, 1.954, 18.031], [9.152, 3.749, 18.487], [7.774, 2.196, 19.011], [9.78, 9.263, 17.785], [4.647, 5.7, 16.923], [2.243, 6.901, 16.24], [2.414, 7.531, 18.159], [6.477, 2.152, 17.306], [8.865, 7.456, 20.607], [3.572, 9.209, 22.557], [8.866, 0.457, 20.608], [0.764, 2.213, 22.612], [3.512, 5.462, 15.217], [5.081, 0.783, 17.908], [0.398, 5.974, 16.071], [6.338, 0.464, 20.799], [3.613, 3.959, 20.601], [1.085, 3.962, 20.796], [4.866, 7.462, 22.186], [6.996, 5.223, 14.938], [7.454, 9.213, 21.092], [2.2, 2.213, 21.084], [7.533, 0.431, 17.022], [6.012, 2.212, 22.612], [4.077, 8.85, 17.851], [7.934, 5.577, 18.895], [0.194, 4.346, 17.238], [4.865, 0.461, 22.185], [10.118, 3.961, 22.19], [1.215, 2.503, 16.66], [7.906, 3.737, 16.996], [1.087, 7.461, 20.798], [6.339, 7.463, 20.801], [3.644, 4.096, 18.384], [4.866, 3.961, 22.185], [6.012, 5.711, 22.613], [7.54, 9.244, 19.007], [5.989, 9.333, 17.394], [6.829, 7.45, 17.403], [7.452, 2.213, 21.091], [3.571, 2.21, 22.555], [3.572, 5.713, 22.556], [0.765, 5.711, 22.611], [10.118, 7.461, 22.19], [2.151, 0.769, 16.728], [8.851, 7.588, 18.295], [3.615, 7.457, 20.6], [1.66, 1.39, 13.018], [8.854, 6.4, 16.501], [8.863, 3.96, 20.608], [7.453, 5.712, 21.093], [6.012, 9.214, 22.612], [3.161, 0.302, 18.322], [0.371, 6.97, 17.926], [8.169, 6.611, 14.851], [3.291, 0.696, 12.501], [5.597, 3.807, 18.255], [0.345, 10.402, 12.754], [4.787, 1.432, 12.907], [7.658, 8.178, 14.481], [0.413, 2.728, 14.891], [10.338, 8.951, 13.527], [6.871, 2.934, 13.2], [2.182, 5.799, 12.643]]}, "structure_after_r2SCAN": {"cell_angstrom": [10.5, 10.5, 28.0], "elements": "O O O Si O O Si O O Si Si Si O O Si Si O Si O Si O Si Si Si O O Si O Si O O O Si Si O O Si O O Si O O Si O O O O O O O O O O Si O Si Si O O Si O O O O O O O O Si O O O O Hf Hf O O O O O O O O Hf Hf O O Hf O O O Hf O O O O Hf Hf O O O O Hf O Hf O O O Hf O Hf Hf O O O O O Hf Hf Hf O O O Hf Hf O O Hf O Hf O O O Hf O Hf O O O O Hf O Hf O Al Al O Al O O O O O Al", "tags": "0110111100111100010000100000110111010111101111010000110011100111100010102121122122212112121111111122221112222122121112211221221112222211211222111111111111", "positions_angstrom": [[9.99, 1.163, 5.584], [6.954, 1.031, 11.15], [3.257, 9.419, 12.957], [6.334, 0.602, 7.374], [9.888, 8.002, 9.539], [1.189, 6.922, 12.068], [6.302, 3.776, 14.176], [4.005, 7.579, 11.03], [8.33, 4.993, 8.076], [7.31, 4.896, 9.34], [10.5, 1.368, 9.289], [3.676, 7.867, 9.526], [7.748, 9.004, 10.652], [0.167, 2.502, 10.407], [10.016, 8.405, 7.964], [2.273, 7.023, 7.194], [2.165, 5.665, 6.296], [10.376, 7.42, 12.807], [5.89, 4.426, 8.66], [10.462, 2.546, 6.373], [2.137, 4.033, 8.365], [7.879, 7.685, 6.15], [0.337, 2.326, 13.251], [8.198, 4.75, 6.46], [9.816, 9.944, 7.464], [5.176, 10.099, 6.822], [4.969, 8.501, 7.044], [7.59, 0.715, 6.355], [6.47, 1.299, 12.684], [7.411, 6.436, 9.942], [8.616, 7.689, 7.588], [5.762, 9.224, 15.328], [9.915, 3.861, 10.839], [8.519, 7.595, 10.417], [2.608, 6.528, 8.719], [8.308, 4.025, 10.415], [9.007, 10.452, 6.138], [1.902, 5.036, 14.169], [2.71, 4.94, 10.995], [7.733, 0.044, 10.156], [9.79, 1.151, 12.938], [3.49, 7.952, 6.599], [4.111, 8.116, 12.614], [9.093, 7.091, 11.838], [9.217, 0.554, 9.794], [7.109, 0.062, 13.533], [8.546, 9.016, 5.387], [4.906, 4.445, 13.752], [6.987, 0.029, 8.739], [0.841, 7.789, 7.243], [8.214, 6.169, 5.617], [1.482, 3.083, 6.012], [5.679, 8.399, 12.824], [6.624, 9.075, 13.968], [6.249, 7.796, 6.306], [5.566, 3.624, 7.261], [1.873, 4.994, 9.651], [10.04, 6.387, 14.084], [1.358, 0.587, 8.982], [2.477, 4.132, 6.78], [10.492, 2.224, 7.956], [2.578, 8.96, 9.245], [0.983, 9.85, 11.16], [3.362, 0.52, 10.736], [3.63, 6.741, 13.37], [5.664, 2.043, 7.574], [4.088, 3.887, 6.633], [4.992, 8.235, 8.632], [2.113, 10.257, 10.122], [6.736, 4.058, 6.213], [0.284, 5.022, 10.003], [9.41, 3.754, 6.03], [3.873, 0.313, 20.36], [9.157, 0.196, 18.189], [2.461, 5.57, 20.844], [2.807, 2.203, 18.584], [2.145, 9.178, 18.772], [9.082, 2.071, 22.324], [9.083, 9.067, 22.325], [2.807, 5.554, 18.739], [1.346, 0.32, 20.559], [6.597, 3.821, 20.56], [1.024, 9.071, 22.371], [6.879, 5.257, 16.988], [10.377, 0.319, 21.951], [10.365, 3.734, 12.439], [3.026, 3.716, 16.322], [2.462, 9.07, 20.845], [5.991, 2.853, 15.465], [9.082, 5.571, 22.326], [10.426, 1.801, 17.825], [9.376, 3.602, 18.26], [7.997, 2.039, 18.767], [9.955, 9.116, 17.462], [4.858, 5.563, 16.746], [2.451, 6.757, 16.058], [2.636, 7.398, 17.957], [6.694, 2.016, 17.09], [9.125, 7.314, 20.367], [3.832, 9.068, 22.318], [9.125, 0.315, 20.368], [1.023, 2.071, 22.372], [3.708, 5.323, 15.074], [5.304, 0.647, 17.681], [0.604, 5.828, 15.892], [6.598, 0.322, 20.559], [3.872, 3.817, 20.361], [1.344, 3.82, 20.556], [5.125, 7.32, 21.946], [7.201, 5.111, 14.743], [7.713, 9.071, 20.852], [2.46, 2.071, 20.844], [7.734, 0.297, 16.769], [6.271, 2.07, 22.373], [4.302, 8.709, 17.658], [8.162, 5.424, 18.674], [0.441, 4.225, 17.096], [5.124, 0.319, 21.945], [10.377, 3.819, 21.95], [1.459, 2.357, 16.52], [8.139, 3.589, 16.761], [1.347, 7.319, 20.558], [6.598, 7.321, 20.561], [3.887, 3.968, 18.173], [5.125, 3.82, 21.945], [6.272, 5.569, 22.373], [7.779, 9.11, 18.775], [6.205, 9.19, 17.198], [7.036, 7.308, 17.186], [7.712, 2.071, 20.851], [3.83, 2.068, 22.315], [3.832, 5.571, 22.316], [1.025, 5.569, 22.371], [10.377, 7.319, 21.95], [2.389, 0.627, 16.479], [9.071, 7.446, 18.069], [3.874, 7.316, 20.36], [1.731, 1.331, 12.943], [9.042, 6.23, 16.307], [9.122, 3.818, 20.368], [7.712, 5.571, 20.853], [6.272, 9.072, 22.372], [3.388, 0.16, 18.082], [0.573, 6.85, 17.724], [8.364, 6.489, 14.665], [3.378, 0.628, 12.476], [5.832, 3.665, 18.069], [0.433, 10.353, 12.691], [4.883, 1.345, 12.899], [7.794, 8.026, 14.262], [0.516, 2.654, 14.823], [10.476, 8.879, 13.443], [7.028, 2.809, 13.096], [2.314, 5.746, 12.558]]}, "run_times": ["melt and quench of 2 cells with the learned potential PET-MAD, 64 runs (154 atoms): 1,910 to 7,190 s each on 4 vCPUs (AMD EPYC, Intel Xeon).", "r²SCAN relaxation, 128 runs (154 atoms): 103 to 840 s each on 16 vCPUs (AMD EPYC, Intel Xeon).", "HSE06 single point, 4 runs (154 atoms): 361 to 595 s each on 16 vCPUs (AMD EPYC)."]}